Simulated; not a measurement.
{"formula": "YAlC", "space_group": "Cmcm", "property": "vacancy", "of": {"defect": "C vacancy", "charge": 0}, "method": {"name": "r²SCAN+rVV10 supercell, relaxed in a fixed cell", "program": "dft", "known_error": "In 25 pure metals the vacancy's energy was 0.3 eV from the measured one on average and up to 1.1 eV off; no alloy or metallic compound was checked, and of magnetic compounds only two oxides, whose O vacancies were 0.3 and 0.9 eV too high."}, "notes": ["It is in a supercell of 60 atoms that repeats every 10.1 Å.", "Its cell was run without spin, so no moment was looked for.", "In the compound the chemical potential of C is at most its element's, and wherever it is lower, the vacancy costs less by as much."], "structure": {"cell": {"a": 3.4, "b": 11.404, "c": 5.035}, "sites": [["Y", "4c", 0, 0.1723, 0.25], ["Al", "4c", 0, 0.4293, 0.25], ["C", "4c", 0, 0.8277, 0.25]], "relaxed_in": "r²SCAN+rVV10", "starting_structure": "a calculated one from the Materials Cloud three-dimensional crystals database, as copied in the data set Massive Atomic Diversity"}, "values": {"formation_energy_with_its_atom_put_in_its_element_eV": 1.52, "the_same_with_no_atom_moved_eV": 1.84, "element_as": "graphite (space group P6_3/mmc)", "change_of_net_moment_muB": null}, "ground_state": {"method": "r²SCAN+rVV10", "program": "dft", "energy_above_hull_meV_per_atom": 4, "magnetic_order": "none"}, "notes_on_the_results": {"notes": ["Relaxing moves the nearest atoms: 2 Al by 0.08 Å outwards on average; 2 Y by 0.15 Å outwards on average.", "A learned potential (PET-OMat) gave DFT its first guess, and found no other low minimum by pushing the atoms around this vacancy."]}, "run_times": {"this_property": ["The learned potential PET-OMat, relaxations of a supercell with a vacancy (59 atoms, 1 defect position): 29 s on 16 vCPUs (AMD EPYC).", "r²SCAN+rVV10 relaxation in a fixed cell, 2 runs (16 k-points): 2.4 min (60 atoms, 3 steps) and 3.6 min (59 atoms, 5 steps) on 16 vCPUs (AMD EPYC).", "r²SCAN+rVV10 single point, 3 runs: from 10 s (6 atoms, 1,500 k-points) to 1.8 min (59 atoms, 150 k-points) on 16 vCPUs (AMD EPYC), summing to 2.8 min.", "r²SCAN+rVV10 single point (6 atoms, 160 k-points): 5 s on 4 vCPUs (AMD EPYC).", "Together these used 2.5 vCPU-hours.", "Its runs, timed or not, include those on the perfect crystal, but not any shared ones behind its element's energy."]}}